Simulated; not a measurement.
{"formula": "CoIr3", "space_group": "P4/mmm", "property": "Mössbauer parameters", "of": {"nucleus": "193Ir"}, "method": {"name": "r²SCAN", "program": "dft", "known_error": "These runs use the DFT code's usual PAW data, as the ground state did."}, "notes": ["The hyperfine field rests on the calculated magnetic order, leaves out its orbital and dipolar parts, which can be as large, and isn't given as a value. It has hardly been tested at this nucleus, and may be several times off.", "Spin–orbit coupling is left out, which can move the gradients at and beside Ir. In our tests it moved some heavy elements' by next to nothing, and Bi's in Bi₂Se₃ by over half.", "The gradients are those of the magnetic state, whose order, uneven filling of the orbitals or slight distortion can give a site a gradient or an asymmetry that the structure's symmetry forbids.", "The line was fitted to shifts from −2.26 to +0.26 mm/s, so one outside that range may be further off.", "The remaining notes are on the crystal's structure and ground state.", "r²SCAN puts the magnetic metals Cr, Fe and Co too low in energy beside many of their compounds, so one that has been made can seem unstable, most of all where that element is among its competing phases.", "r²SCAN can give a metal moments that are too large, or that the real one lacks, and can choose the wrong order."], "caution": "Some of these results are doubtful; see the notes after them.", "structure": {"cell": {"a": 2.698, "c": 7.382}, "sites": [["Co", "1a", 0, 0, 0], ["Ir", "1b", 0, 0, 0.5], ["Ir", "2h", 0.5, 0.5, 0.2401]], "relaxed_in": "r²SCAN", "starting_structure": "a calculated one from the Alexandria database"}, "values": {"sites": {"Ir1": {"isomer_shift_mm_per_s": 0.16, "quadrupole_splitting_mm_per_s": -0.23, "Vzz_1e21_V_per_m2": -1.46, "asymmetry": 0, "Vzz_axis": "along c", "contact_hyperfine_field_T": null}, "Ir2": {"isomer_shift_mm_per_s": 0.32, "quadrupole_splitting_mm_per_s": 0.97, "Vzz_1e21_V_per_m2": 6.29, "asymmetry": 0, "Vzz_axis": "along c", "contact_hyperfine_field_T": null}}, "mean_isomer_shift_mm_per_s": 0.27}, "ground_state": {"method": "r²SCAN", "program": "dft", "energy_above_hull_meV_per_atom": 30, "magnetic_order": "ferromagnetic"}, "notes_on_the_results": {"notes": ["The parameters are for atoms at rest. Velocities are for the γ ray of 73 keV. The splitting has the sign of eQVzz, for the ground level's tabulated quadrupole moment Q of +751 mb (Stone, IAEA, INDC(NDS)-0833, 2021). A site's number counts its element's sites in the structure's order.", "At Ir1, a coarser mesh of k-points changes the quadrupole splitting by 0.03 mm/s.", "At Ir1 the calculation gives a contact hyperfine field of −25.3 T, counted as positive along the crystal's net spin moment.", "At Ir2 the calculation gives a contact hyperfine field of −50.6 T, counted as positive along the crystal's net spin moment.", "By Löwdin's projections in the DFT code, Ir1's d orbitals hold 7.85 electrons, and dxy + dx²−y² − (dxz + dyz)/2 − dz² is −0.02, with z along the axis of Vzz; Ir2's d orbitals hold 7.93 electrons, and dxy + dx²−y² − (dxz + dyz)/2 − dz² is −0.03, with z along the axis of Vzz. These counts move charge from anions to cations, so they compare only between sites with like neighbours, and to about 0.03 electron. A positive imbalance makes Vzz more positive, but uneven p orbitals, which aren't counted, often outweigh it.", "The isomer shift is against Ir metal, from the density at the nucleus by a straight line that is fitted to the measured shifts of 7 sites. So few sites make the known error itself unsure, and five of them are complex ions, which we calculated in salts of our own choice.", "The remaining notes are on the crystal's structure and ground state.", "Another structure of this formula, one built by analogy with a form of NiIr₃, in space group I4/mmm, lies 27 meV per atom below the crystal."]}, "run_times": {"this_property": ["r²SCAN single point with electric field gradients (4 atoms, 18,502 k-points, spin-polarised): 74 s on 16 vCPUs (Intel Xeon).", "r²SCAN single point with electric field gradients on a coarser k-mesh as a check (4 atoms, 7,056 k-points, spin-polarised): 1.7 min on 4 vCPUs (Intel Xeon).", "r²SCAN single point (4 atoms, 4,624 k-points, spin-polarised): 75 s on 4 vCPUs (AMD EPYC).", "Together these used 31 vCPU-minutes."]}}